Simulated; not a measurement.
{"formula": "SrCd2As2", "space_group": "P-3m1", "property": "dielectric response", "method": {"name": "r²SCAN perturbation theory for the field, and r²SCAN+rVV10 finite displacements for the vibrations, at 0 K", "program": "dft", "known_error": "In our tests against measurements, in r²SCAN, electronic permittivities of main-group and closed-shell compounds were typically 4% too high (65 crystals), and static ones under 20 were 4% off (85, mostly measured at room temperature)."}, "notes": ["In our tests on crystals that have gaps under 1.5 eV and no Pb or Bi, the electronic permittivity was up to 40% off.", "The indices and the reflectance, at normal incidence, hold well below the gap and above the vibrations, and the polarisability is by Clausius and Mossotti's relation. A single permittivity is a mean over directions, and the single index and the reflectance follow from the mean electronic permittivity. The principal indices are listed lowest first, and the birefringence is their spread.", "Tensors have x along a and y in the plane of a and b, and a Born tensor is that of the atom at its site's listed position, with a row for each direction of the field.", "The listed frequencies are harmonic, at Γ and transverse, with each degenerate set given once. Stability away from Γ wasn't calculated."], "caution": "Some of these results are doubtful; see the notes after them.", "structure": {"cell": {"a": 4.454, "c": 7.401}, "sites": [["Sr", "1a", 0, 0, 0], ["Cd", "2d", "1/3", "2/3", 0.3682], ["As", "2d", "1/3", "2/3", 0.7499]], "relaxed_in": "r²SCAN+rVV10", "starting_structure": "a calculated one from the Materials Project"}, "values": {"static_permittivity": 19.2, "electronic_permittivity": 11.3, "ionic_permittivity": 7.97, "refractive_index": 3.36, "principal_refractive_indices": [3.201, 3.43, 3.43], "birefringence": 0.229, "reflectance_below_the_gap": 0.293, "electronic_polarisability_Å3_per_formula_unit": 23.5, "static_permittivity_tensor": [[18.5, 0, 0], [0, 18.5, 0], [0, 0, 20.8]], "electronic_permittivity_tensor": [[11.8, 0, 0], [0, 11.8, 0], [0, 0, 10.2]], "born_charges_e": [{"site": "Sr", "mean": 2.65, "tensor": [[2.32, 0, 0], [0, 2.32, 0], [0, 0, 3.31]]}, {"site": "Cd", "mean": 2.05, "tensor": [[2.23, 0, 0], [0, 2.23, 0], [0, 0, 1.7]]}, {"site": "As", "mean": -3.37, "tensor": [[-3.39, 0, 0], [0, -3.39, 0], [0, 0, -3.35]]}], "infrared_active_frequencies_cm-1": [100, 132, 147, 163], "permittivity_that_each_adds": [0.07, 3.44, 0.07, 4.39], "other_optical_frequencies_cm-1": [63, 98, 166, 170], "highest_polar_longitudinal_frequency_cm-1": 204}, "ground_state": {"method": "r²SCAN+rVV10", "program": "dft", "energy_above_hull_meV_per_atom": 0, "magnetic_order": "none"}, "notes_on_the_results": {"notes": ["The least direct gap is only 0.69 eV in r²SCAN+rVV10, whose gaps are usually too narrow, so the electronic permittivity and the figures that grow with it may be too large. In our tests r²SCAN's ε∞ was 7% above measurement in GaAs, but 29% in Cu₂O, whose band edge has d states.", "Of the 7.97 that the ions add to the mean permittivity, 4.39 comes from the vibration at 163 cm⁻¹ (kinetic energy 68% As and 23% Cd) and 3.44 from that at 132 cm⁻¹ (56% As and 39% Sr). The polar vibrations' mean frequency, weighted by what each adds and taken over inverse squares, is 147 cm⁻¹.", "The lowest optical vibration's kinetic energy is 67% Cd and 33% As, and the highest one's 67% As and 33% Cd.", "The structure's symmetry forbids piezoelectricity.", "The remaining notes are on the crystal's structure and ground state.", "At its size, the gap in r²SCAN+rVV10 is typically 20 to 40% too narrow, by our tests, and can be under half the real one."]}, "run_times": {"this_property": ["r²SCAN+rVV10 finite-difference Γ-point phonons with their ground state (5 atoms, 375 k-points): 20 s on 16 vCPUs (AMD EPYC).", "r²SCAN DFPT permittivity and Born charges with their ground state (5 atoms, 375 k-points, further k-points of its own for the field's response): 41 s on 4 vCPUs (Intel Xeon 6975P-C).", "Together these used 8.1 vCPU-minutes."]}}